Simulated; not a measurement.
{"formula": "YScSe2", "space_group": "R-3m", "property": "relaxed structure and formation energy", "method": {"name": "r²SCAN", "program": "dft", "known_error": "On compounds other than oxides and halides in our tests, it missed measured formation enthalpies by 0.06 eV per atom and volumes by 1.6% on average. Its competing phases and elements may have used any of our builds. Put on one zero, their energies agreed within 0.13 meV per atom in nine of ten, but about one magnetic run in fifty ended in another state."}, "notes": ["A learned potential took the relaxation's first steps, and DFT finished it. No distortion of lower symmetry was looked for, except any that an order of spins or orbitals brings, so the crystal may be unstable against one.", "The hull is built from a list of measured and predicted phases of these elements, in the same method. Most of those were relaxed by a learned potential and then loosely by DFT, which in a few left the potential's cell as it was.", "In our tests the cohesive energies of 22 transition metals missed by 0.4 eV per atom on average, and a compound carries its elements' errors in proportion.", "The states at the Fermi level are averaged over about 0.1 eV.", "The formation energy is relative to hcp Y (ferromagnetic in r²SCAN, unlike the real metal; the moments lower that metal by about 40 meV per Y atom), hcp Sc (ferromagnetic in r²SCAN, unlike the real metal; the moments lower that metal by about 40 meV per Sc atom) and trigonal Se."], "caution": "Some of these results are doubtful; see the notes after them.", "values": {"formation_energy_eV_per_atom": -1.897, "energy_above_hull_meV_per_atom": 26, "cohesive_energy_eV_per_atom": 5.2, "band_gap_eV": 0.0, "states_at_fermi_level_per_eV_per_atom": 0.55, "unenhanced_sommerfeld_coefficient_mJ_per_K2_per_mol_of_atoms": 1.3, "density_g_per_cm3": 5.48, "volume_Å3_per_atom": 22.11, "magnetic_order": "none", "dimensions_of_bonding": 3, "is_polar": false, "nearest_neighbours_Å": {"Sc–Se": 2.75, "Y–Se": 2.87}, "neighbours": {"Y": "6 Se at 2.87 Å [YSe₆ octahedron]", "Sc": "6 Se at 2.75 Å [ScSe₆ octahedron]", "Se": "3 Sc at 2.75 Å and 3 Y at 2.87 Å"}, "shortest_distances_of_other_pairs_Å": {"Y–Y": 3.97, "Sc–Sc": 3.97, "Y–Sc": 3.97}, "lowest_mixture_of_other_formulas": [{"formula": "ScSe", "space_group": "P6_3/mmc", "share_of_atoms": 0.5, "formation_energy_eV_per_atom": -1.836, "structure_is_by_analogy": true}, {"formula": "YSe", "space_group": "P6_3/mmc", "share_of_atoms": 0.5, "formation_energy_eV_per_atom": -2.01, "structure_is_from": "OQMD"}], "energy_above_that_mixture_meV_per_atom": 26}, "structure": {"cell": {"a": 3.968, "c": 19.459}, "sites": [["Y", "3a", 0, 0, 0], ["Sc", "3b", 0, 0, 0.5], ["Se", "6c", 0, 0, 0.2448]], "relaxed_in": "r²SCAN", "before_relaxation": {"source": "a calculated one from the Alexandria database", "space_group": "R-3m", "cell": {"a": 3.987, "c": 19.467}, "sites": [["Y", "3a", 0, 0, 0], ["Sc", "3b", 0, 0, 0.5], ["Se", "6c", 0, 0, 0.2445]]}}, "notes_on_the_results": {"notes": ["Through its 6 Se, Y shares edges with 6 Y and 6 Sc, and corners with 6 Sc. Through its 6 Se, Sc shares edges with 6 Y and 6 Sc, and corners with 6 Y.", "Another structure of this formula, one from Alexandria in space group R3m, lies 13 meV per atom below the crystal. That structure has a formation energy of −1.910 eV per atom and 22.3 Å³ per atom, and is listed with 4 atoms in its primitive cell. On its own mesh of k-points, that structure's gap is zero in r²SCAN.", "The ScSe in the mixture lies 33 meV per atom below a measured form, which is in space group Fm-3m (COD 1537916).", "The YSe in the mixture lies 3 meV per atom below a measured form, which is in space group Fm-3m (COD 1538958).", "No lower state came from starting with parallel or opposed spins."]}, "run_times": {"relaxation_and_ground_state": ["The learned potential PET-MAD, first guess at the structure, which DFT may not use (4 atoms): 12 s on 4 vCPUs (AMD EPYC).", "r²SCAN single point, 8 runs: from 6 s (4 atoms, 392 k-points, light settings) to 54 s (8 atoms, 196 k-points, spin-polarised, light settings) on 4 vCPUs (Intel Xeon), summing to 2.7 min.", "r²SCAN relaxation (4 atoms, 500 k-points, 5 steps): 8 s on 4 vCPUs (Intel Xeon).", "r²SCAN relaxation (4 atoms, 2,704 k-points, 5 steps): 13 s on 16 vCPUs (Intel Xeon).", "r²SCAN single point with band energies (4 atoms, 500 k-points, bands at 266 k-points): 18 s on 4 vCPUs (Intel Xeon).", "Together these used 17 vCPU-minutes."]}}